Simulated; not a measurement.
{"formula": "As", "space_group": "R-3m", "property": "the elastic constants, and the bulk, shear and Young's moduli", "method": {"name": "small strains, starting from the crystal as relaxed in vdW-DF3-opt2", "program": "VASP 6.6.1", "run_in": "vdW-DF3-opt2", "as_run": ["VASP strained the relaxed crystal, in vdW-DF3-opt2."], "by_quantity": ["bulk modulus: vdW-DF3-opt2, Hill's mean"], "in_general": "The cell is strained slightly along each independent direction, its atoms are relaxed, and the elastic constants are read from the stresses, in the ground state's own method and magnetic order. The moduli are Hill's means for a dense polycrystal at 0 K. They say how a perfect crystal gives at first, and nothing of when it yields or breaks. Our DFT code, VASP or ABINIT gives the forces and stresses, and our own scripts fit the constants to them. Outside our DFT code they also relax the atoms, and they correct VASP's stress for its cutoff."}, "notes": ["VASP strained the relaxed crystal, in vdW-DF3-opt2."], "caution": "Some of these results are doubtful; see the notes after them.", "values": {"bulk_modulus_in_GPa": 48, "shear_modulus_in_GPa": 32, "Young's_modulus_in_GPa": 79}, "structure": {"cell": {"a": 3.803, "c": 10.539}, "sites": [["As", "6c", 0, 0, 0.2277]], "relaxed_in": "vdW-DF3-opt2", "starting_structure": "a measured one from the Crystallography Open Database"}, "notes_on_the_results": {"notes": ["Elastic constants in GPa (atoms relaxed under strains of about 2%, x along a and y in the plane of a and b): C₁₁ = 132, C₁₂ = 42.2, C₁₃ = 29.1, C₃₃ = 41.8, C₄₄ = 40.8, C₁₄ = −23.5.", "A polycrystal, by Hill's mean: bulk modulus 47.9 GPa, shear modulus 32.4 GPa, Young's modulus 79.4 GPa, Poisson's ratio 0.22. The crystal is so anisotropic that the mean is only a rough guide, since Reuss's and Voigt's bounds put the bulk modulus between 39.5 and 56.3 GPa and the shear modulus between 25.8 and 39.1 GPa."]}, "run_times": {"this_calculation": ["The learned potential PET-OMat, finite-difference Hessian to precondition DFT's relaxation, 4 runs (2 atoms): 9 s each on 4 vCPUs (AMD EPYC), summing to 36 s.", "VASP, vdW-DF3-opt2 relaxation in a fixed cell for the elastic constants, 4 runs (2 atoms, 22×22×22 k-mesh, 3 steps): 6.5 to 9.3 min each on 16 vCPUs, summing to 34 min.", "Together these used 9.0 vCPU-hours."]}}